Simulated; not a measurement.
{"fragment": "CCHCO", "formula": "C3HO", "face": "Cu(111)", "about": "Part of a network of reactions for the thermal atomic layer deposition of Cu on itself. The slab was cut from the crystal at rev-vdW-DF2's lattice (a = 3.608 Å), and is 6.2 Å thick, with its lowest 50% of atoms held. In rev-vdW-DF2's tests of this slab with Cl, CO and an adatom, a finer k-mesh than the energies' moved an energy of adsorption by up to 0.02 eV (1.4%), a wider cell (where the site was the same) by 0.03 eV (2.2%), and more held layers by 0.04 eV (3.0%), where the percentages are of those energies' mean size.", "method": "Plane-wave PAW DFT. rev-vdW-DF2 made the structures and vibrations, from starts that learned potentials proposed, and r²SCAN+rVV10, optB88-vdW and RPBE are single points on those structures. optB88-vdW is close kin to rev-vdW-DF2, so their agreement shows little, and RPBE has no dispersion, so it binds large fragments too weakly. A star marks what is adsorbed. Each fragment is alone in its cell on a clean face, where a film that grows is crowded and rough. Energies are electronic, with no zero-point energy unless they say so. The slab is Cu64, with its lowest 32 atoms held, in a cell of 0.90 nm² by 22.5 Å, with a dipole correction. Its k-mesh is 2×2 shifted for structures and 4×4 shifted for energies, which are extrapolated from a Gaussian smearing of 0.2 eV. Each energy had a search for lower electronic states. rev-vdW-DF2's also tested for a magnet, and the other methods have spin only where it found one. Free molecules and solids were relaxed in rev-vdW-DF2 too, in cells and meshes of their own, and each method has one cutoff for them and the slab. Atoms count as bonded within 1.22 times the sum of their covalent radii plus 0.1 Å, and hollows of different stacking aren't told apart. Wavenumbers are with the slab held still, so by the reduced mass the stretch of a bond to one of its atoms is too low, by up to about half where that atom is much the lighter.", "search": "The learned potential PET-MAD relaxed 112 starts, which were made by docking it at random sites. It then tried 64 changes to the lowest. Another learned potential relaxed 144 more starts. DFT relaxed 5 of the proposed structures.", "known_errors": ["Against 9 binding energies of H, O and small molecules on Ru, Rh and Ir, derived from measurements, the mean absolute error was 0.33 eV (29% of the mean size) in rev-vdW-DF2, 0.49 (43%) in r²SCAN+rVV10, 0.33 (29%) in optB88-vdW and 0.29 (25%) in RPBE. In rev-vdW-DF2, all of them were too strong. RPBE's error is mostly that of NH₃ and two alkanes, which it binds too weakly or not at all. In rev-vdW-DF2, 7 differences between them of over 0.2 eV (0.61 on average) were 25% off, and 100% had the right sign. So rev-vdW-DF2 missed our pass mark (0.2 eV and 25%, with differences under 50% off and 85% right in sign). Trends between faces are barely tested. No measured case had a halogen, a precursor or a large ligand, or was on Mo or a compound.", "A random 75 early fragments were searched again, about three times as hard and from another seed. In rev-vdW-DF2 that found a state over 0.1 eV lower (3% of a mean formation energy) in 6 of them, by at most 0.8 eV. The larger ones among them had had about 50 to 65 starts on PET-MAD, where later ones have 112."], "first_starts_that_became_something_else_on_PET-MAD": {"CHCCO*": 4}, "formation_energy_eV": {"reaction": "3 CH4(g) + H2O(g) → CCHCO* + 6.5 H2(g)", "rev-vdW-DF2": 6.1, "r²SCAN+rVV10": 6.57, "optB88-vdW": 6.01, "RPBE": 6.88, "range": "0.87 eV, 14% of their mean size (0.56 eV without RPBE)", "signs": "agree"}, "in_rev-vdW-DF2": {"bonded": "C to 3 Cu", "bonds_to_the_slab_Å": {"C1–Cu(s)": [1.92, 1.92, 2.01]}, "own_bonds_Å": {"C1–C2": 1.42, "C2–H3": 1.09, "C2–C4": 1.35, "C4–O5": 1.16}, "bader_charge_e": -0.4, "bader_charges_e": {"C1": -0.48, "C2": 0.15, "H3": 0.09, "C4": 0.9, "O5": -1.06}, "work_function_eV": {"clean": 5.02, "with_it": 4.48}, "d_band_centre_of_the_bonded_atoms_when_clean_eV": -2.44, "largest_move_of_a_slab_atom_Å": 0.11, "wavenumbers_cm-1": "24 51 117 136 291 321 420 475 613 636 1056 1153 1281 2100 3027", "poses_and_their_eV_above_it_on_the_structures_mesh": [["C to 3 Cu", 0.0], ["C to 3 Cu; C to 1 Cu (×2)", 0.08], ["C to 3 Cu; C to 1 Cu (×2)", 0.13]], "structure_Å": "C1 0.00 0.00 1.29; C2 -0.11 0.05 2.71; H3 -0.60 -0.70 3.33; C4 0.44 1.13 3.29; O5 0.93 2.09 3.72; Cu(s) -0.16 -1.47 0.07; Cu(s) -1.40 0.81 0.10; Cu(s) 1.19 0.88 0.07"}, "run_times": ["a search for a fragment's poses with the learned potential PET-MAD (69 atoms): 454 s on 16 vCPUs (AMD EPYC).", "relaxations with a learned potential, and not DFT (69 atoms): 23 s on one shared H100.", "rev-vdW-DF2 relaxation of a slab, 6 runs (64 to 69 atoms): 33 to 247 s each on 16 vCPUs (AMD EPYC, Intel Xeon).", "rev-vdW-DF2 single point on a slab, with a search for lower electronic states, 4 runs (64 to 69 atoms): 61 to 1,265 s each on 16 vCPUs (AMD EPYC, Intel Xeon).", "r²SCAN+rVV10 single point on a slab, with a search for lower electronic states, 2 runs (64 to 69 atoms): 156 to 330 s each on 16 vCPUs (AMD EPYC, Intel Xeon).", "optB88-vdW single point on a slab, with a search for lower electronic states, 2 runs (64 to 69 atoms): 51 to 54 s each on 16 vCPUs (AMD EPYC).", "RPBE single point on a slab, with a search for lower electronic states, 2 runs (64 to 69 atoms): 41 to 42 s each on 16 vCPUs (AMD EPYC).", "rev-vdW-DF2 force constants of an adsorbate by finite differences in the DFT code (69 atoms): 774 s on 16 vCPUs (AMD EPYC)."]}